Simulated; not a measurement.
{"formula": "Gd4B3C4", "space_group": "P2/m", "property": "magnetic moments under pressure", "method": {"name": "r²SCAN, from cells of slightly less and more volume with the shape and atoms relaxed, at 0 K", "program": "dft", "known_error": "In our tests of r²SCAN on three strongly magnetic metals, the net moment's fall with pressure was within 12% of the measured one in two of them, but three times too small in YFe₂, and in 29 crystals whose d ln m/d ln V was 1 or more, another meta-GGA found no magnetic order in half, and typically differed by a factor of two in the rest."}, "notes": ["The remaining notes are on the crystal's structure and ground state.", "r²SCAN can choose the wrong magnetic order in a metal."], "caution": "The crystal's structure or ground state is in some doubt; see the notes after the results.", "values": {"log_moment_slope_with_log_volume": 0.05, "hydrostatic_bulk_modulus_GPa": 98.3}, "structure": {"cell": {"a": 3.651, "b": 3.66, "c": 11.967, "beta": 97.18}, "sites": [["Gd", "2m", 0.2384, 0, 0.3466], ["Gd", "2n", 0.3522, 0.5, 0.8648], ["B", "1a", 0, 0, 0], ["B", "2n", 0.1788, 0.5, 0.5492], ["C", "2m", 0.1349, 0, 0.1208], ["C", "2n", 0.2676, 0.5, 0.6718]], "relaxed_in": "r²SCAN", "starting_structure": "a measured one from the Crystallography Open Database"}, "ground_state": {"method": "r²SCAN", "program": "dft", "energy_above_hull_meV_per_atom": 5, "magnetic_order": "antiferromagnetic", "kind_of_order_is_decided_in_this_method": false}, "notes_on_the_results": {"notes": ["With 2% less and more volume (steps of 0.02 in ln V), and the shape and atoms relaxed, in the same magnetic order, the pressure changes by +2.03 and −1.90 GPa, which is a bulk modulus of 98.3 GPa. Each 1% of volume changes a by 0.39%, b by 0.26% and c by 0.37%, and the angles too.", "The integral of the spin density's size, which is 2.65 μB per atom, changes by −0.09% when squeezed and by +0.11% when stretched, so d ln m/d ln V is 0.05.", "The remaining notes are on the crystal's structure and ground state.", "The crystal's relaxation began in space group P-1 with 11 atoms in the primitive cell, and ended within 0.03 Å of the higher symmetry of space group P2/m.", "The magnetic order is undecided, since the lowest states are too close to rank with confidence."]}, "run_times": {"this_property": ["r²SCAN relaxation in a fixed cell, 11 runs (22 atoms, 280 k-points, spin-polarised): from 96 s (3 steps) to 4.0 min (6 steps) on 16 vCPUs (AMD EPYC), summing to 27 min."]}}